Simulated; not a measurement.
{"formula": "MgTi2O4", "space_group": "I4_1/a", "property": "band gap", "method": {"name": "HSE06, without phonons or spin–orbit coupling", "program": "dft", "known_error": "In our tests on seven magnetic oxides of Ti or V, HSE06's gap was 0.9 to 2.2 eV wider than the measured one."}, "notes": ["Whether the gap is direct is judged in the zone of the magnetic cell, which is twice as large as the crystal's primitive cell and folds its bands.", "HSE06 can hold up moments and open a false gap in a compound that is really a metal, as many with one d electron or a mixed valence are.", "The remaining notes are on the crystal's structure and ground state.", "r²SCAN+U can choose the wrong magnetic order, or give one to a crystal that really has none.", "A U can give moments to a compound with one d electron that really has none, as it does the metal SrVO₃, and VO₂, whose ions really pair.", "With a U, an order of the d orbitals can distort a crystal far more than it really does."], "structure": {"origin_choice": 2, "cell": {"a": 6.038, "c": 8.625}, "sites": [["Mg", "4a", 0, 0.25, 0.125], ["Ti", "8d", 0, 0, 0.5], ["O", "16f", 0.0116, 0.0211, 0.7442]], "relaxed_in": "r²SCAN+U (U = 1.4 eV on Ti)", "starting_structure": "a calculated one from the Materials Project"}, "values": {"band_gap_eV": 1.76, "gap_type": "indirect, but nearly direct", "least_direct_gap_eV": 1.78, "sizes_of_the_largest_moments_within_atomic_spheres_μB": {"Ti": 0.67}}, "ground_state": {"method": "r²SCAN+U", "program": "dft", "energy_above_hull_meV_per_atom": 0, "band_gap_eV": 0.96, "magnetic_order": "antiferromagnetic"}, "notes_on_the_results": {"notes": ["The remaining notes are on the crystal's structure and ground state.", "The crystal's relaxation began in space group Fd-3m with 14 atoms in the primitive cell, and didn't keep that symmetry."]}, "run_times": {"this_property": ["HSE06 single point with band energies (28 atoms, 32 k-points, bands at 3 k-points, spin-polarised): 13 min on 16 vCPUs (AMD EPYC)."]}}